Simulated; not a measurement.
{"formula": "ThAu2", "space_group": "P6/mmm", "property": "orbital make-up of the electronic states", "method": {"name": "r²SCAN, with Löwdin's projections of the states", "program": "our DFT code", "known_error": "In our tests on 61 crystals, our DFT code and VASP agreed within 0.05 eV on a centre and 1 point on a share nine times in ten, but another choice of orbitals often changes a share by 10 to 60% of itself, and typically moves a centre by 0.1 eV, or by 0.3 for an early metal's d and 0.7 for a metal's p."}, "notes": ["Our DFT code projects the states on free atoms' orbitals, made orthogonal by Löwdin's method, and our own script averages over energy, so counts and shares are approximate.", "A shell's centre is the mean energy of the middle 80% of its filled states, over all its element's atoms, and its marks are the means around their 10% and 90% points. Its count includes its share of the bonds, so a formally empty shell has one too.", "Energies are from the Fermi level, and states are counted down to −12 eV, or −17 for Th 6d. A shell may have gaps between its marks, so its centre is a mean and needn't be a level. Weight in a distant band can pull a mark far out, and the centre too.", "Densities of states are of both spins, and are converged to about 5%, except beside narrow peaks and in dips. Those at the Fermi level are averaged over about 0.1 eV, so beside a steep edge they take in its tail.", "The rest of the states lies in shells that aren't named, such as most elements' outer s, or in no orbital, as between the atoms. Most metals' empty p shells aren't projected on, so their neighbours' counts and shares take in part of that weight.", "The d shell of Th is wide enough to take in part of the neighbours' states, so its weight in the filled states and at the Fermi level can be too high.", "The f shell of Th is empty in the free atom, so its count is mixed in from other states, and its weight in the filled states and at the Fermi level depends much on the projection.", "These states are calculated without spin–orbit coupling, which would split Au 5d, Th 5f and Th 6d."], "values": {"filled_shells": {"Th 6d": {"electrons_per_atom": 3.0, "centre_eV": -2.72, "lower_mark_eV": -6.4, "upper_mark_eV": -0.3}, "Th 5f": {"electrons_per_atom": 0.5, "centre_eV": -2.15, "lower_mark_eV": -5.7, "upper_mark_eV": -0.2}, "Au 5d": {"electrons_per_atom": 9.5, "centre_eV": -4.9, "lower_mark_eV": -6.2, "upper_mark_eV": -3.4}}, "states_at_the_fermi_level_per_eV_per_atom": 0.53, "mean_states_per_eV_per_atom_in_ranges_from_the_fermi_level": {"−1.5 to 0 eV": 0.53, "−0.3 to 0 eV": 0.59, "0 to 0.3 eV": 0.5, "0 to 1.5 eV": 0.73}, "shares_at_the_fermi_level_percent": {"Th 6d": 53, "Th 5f": 18, "Au 5d": 7, "the rest": 23}, "states_at_the_fermi_level_per_eV_per_atom_of_its_element": {"Th 6d": 0.83, "Th 5f": 0.28, "Au 5d": 0.053}}, "structure": {"cell": {"a": 4.78, "c": 3.449}, "sites": [["Th", "1a", 0, 0, 0], ["Au", "2d", "1/3", "2/3", 0.5]], "relaxed_in": "r²SCAN", "starting_structure": "a measured one from the Crystallography Open Database"}, "ground_state": {"method": "r²SCAN", "program": "our DFT code", "energy_above_hull_meV_per_atom": 0, "magnetic_order": "none"}, "notes_on_the_results": {"notes": ["Within 1.5 eV of the Fermi level the density of states, per eV and atom and averaged over about 0.1 eV, is highest (1.07) at the upper end of that range. Within 1.5 eV of the Fermi level it is lowest (0.26) at the lower end of that range."]}, "run_times": {"this_property": ["Our DFT code, r²SCAN single point with density of states (3 atoms, 810 k-points, 4,864-point k-mesh for the density of states, spin-polarised): 42 s on 4 vCPUs (AMD EPYC)."]}}